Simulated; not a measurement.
{"material": "C2/m NbSb₂(001) on Fm-3m ScSe(100)", "family": "joints between two conductors", "design": {"substrate": "ScSe", "film": "NbSb2", "fit": 1}, "method": "One abrupt interface between two stoichiometric slabs in vacuum, at 0 K, with the film strained to the substrate. Indices are on the axes of each space group's standard setting. Each crystal was relaxed beforehand in r²SCAN+rVV10 in VASP. The learned potential PET-MAD ranked its faces and endings, and with D3 chose the arrangement, and but for magnetic metals and some other magnets set the film's thinning and inner displacements and each slab's far face, which DFT holds as they are. r²SCAN+rVV10 in our DFT code (PAW, 480 eV, dipole correction) relaxed up to 6 Å on each side of the interface, and the same atoms of each slab alone, for up to three pairs of endings. The values are those of the pair with the highest work of separation less the cost of its two cuts, which is the potential's less what the bare slabs gain in DFT.", "check_against_measurements": {"summary": "The works were compared with published values for 30 pairs. The 6 pairs of solid elements, whose values rest on estimated surface energies, were 0.27 J/m² off (root mean square), but the 24 of a metal on a carbide, nitride or boride, mostly measured as liquid drops and then raised by 28% (the median by which the solid metals' calculated surface energies exceed their liquids' measured surface tensions), were 1.3 J/m² too high on average, and their differences hardly beat predicting none (1.15 against 1.26 J/m²). The work functions of 41 faces, nearly all of elements, were 0.31 eV off, and 0.11 eV too low on average. Works between other compounds, and the distance, are unchecked. About a fifth of the library was added after this comparison: most of its magnets, ordered alloys and semimetals, every crystal of over 24 atoms, and those with Pr, Nd or a noble gas.", "properties": {"work of separation": {"bar": "missed, with an error in a change of 1.18 J/m², against a bar of 0.45 and 1.44 for predicting no change", "least_change_taken_as_resolved": "1.45 J/m²"}, "contact potential": {"bar": "missed, with an error in a change of 0.41 eV, against a bar of 0.30 and 0.82 for predicting no change", "least_change_taken_as_resolved": "0.45 eV"}}}, "warnings": ["Nothing tests how far the two crystals would react in time, or whether this interface could be grown. Other faces, endings or oxygen contents can give very different values."], "caution": "Some of these results are doubtful; see the notes after them.", "substrate": {"formula": "ScSe", "space_group": "Fm-3m", "lattice_lengths_A": [5.454, 5.454, 5.454], "face": "(100)", "cells_in_the_ending": 1, "outer_planes_before_relaxing": "ScSe, ScSe at 2.7 Å", "on_the_relaxed_bare_face": "each element's outermost atom lies at a depth of 0.0 Å for Se and 0.5 Å for Sc", "bare_work_function_eV": 3.09}, "film": {"formula": "NbSb2", "space_group": "C2/m", "lattice_lengths_A": [10.262, 3.658, 8.371], "face": "(001)", "cells_in_the_ending": 1, "outer_planes_before_relaxing": "Nb, Sb at 0.6 Å, Sb at 2.2 Å, Nb at 2.8 Å", "on_the_relaxed_bare_face": "each element's outermost atom lies at a depth of 0.0 Å for Sb and 0.1 Å for Nb", "note": "The lattice lengths are the unstrained crystal's, and the bare levels the strained film's.", "bare_work_function_eV": 3.68}, "fit": "9 cells of NbSb₂(001) on 11 of ScSe(100), with [1-20] along [01-2], in 163.6 Å² and 218 atoms; the film is strained by +1.0% and −4.1% in the plane and +1.3% along its normal", "values": {"work_of_separation_J_per_m2": 1.57, "shortest_distance_across_A": 2.61, "contact_potential_eV": 0.59}, "standard_errors": {}, "definitions": {"work_of_separation_J_per_m2": "The energy to part the interface into two relaxed slabs, with the film still strained.", "shortest_distance_across_A": "The shortest distance between an atom of the substrate and one of the film.", "contact_potential_eV": "The film's work function less the substrate's, on the bare faces that join."}, "search": ["the learned potential PET-MAD, with D3's dispersion, relaxed 30 placings of 3 pairs of endings, and has a work of separation of 1.74 J/m² for this one", "ScSe ends, before relaxing and in one cell of its face, in ScSe, ScSe at 2.7 Å", "NbSb₂ ends, before relaxing and in one cell of its face, in Nb, Sb at 0.6 Å, Sb at 2.2 Å, Nb at 2.8 Å"], "other_endings": ["in the same DFT with NbSb₂ ending in Sb, Nb at 2.0 Å, Sb at 2.6 Å, which ranks 0.36 J/m² behind: contact potential +1.60 eV and work of separation 1.17 J/m², with a bare work function of 4.69 eV for NbSb₂ and Sb–Sc nearest across (its joined cell's furthest atom, of Sc, moved 1.67 Å; less sure, for a rearranged joined cell)", "in the same DFT with NbSb₂ ending in Sb, Sb at 0.5 Å, Nb at 2.5 Å, which ranks 0.68 J/m² behind: contact potential +1.53 eV and work of separation 0.91 J/m², with a bare work function of 4.61 eV for NbSb₂ and Sb–Sc nearest across (its joined cell's furthest atom, of Sc, moved 0.99 Å)"], "bonding": "shortest distance across 2.61 Å (Nb–Se, the film's atom first); contacts within 1.17 times their covalent radii and 0.7 Å of both atoms' shortest: Nb–Se 7.3 per nm² at 2.61–3.17 Å, Sb–Sc 7.3 per nm² at 2.85–3.55 Å, Nb–Sc 7.9 per nm² at 2.86–3.52 Å", "structure": {"cell_A": [[3.856, 11.569, 0.0], [-11.569, 7.713, 0.0], [0.0, 0.0, 40.32]], "symbols": "Sc Se Sc Se Sc Se Sc Se Sc Se Sc Se Sc Se Sc Se Sc Se Sc Se Sc Se Sc Se Sc Se Sc Se Sc Se Sc Se Sc Se Sc Se Sc Se Sc Se Sc Se Sc Se Sc Se Sc Se Sc Se Sc Se Sc Se Sc Se Sc Se Sc Se Sc Se Sc Se Sc Se Sc Se Sc Se Sc Se Sc Se Sc Se Sc Se Sc Se Sc Se Sc Se Sc Se Sc Se Sc Se Sc Se Sc Se Sc Se Sc Se Sc Se Sc Se Sc Se Sc Se Sc Se Sc Se Sb Sb Nb Sb Sb Nb Sb Sb Nb Sb Sb Nb Sb Sb Nb Sb Sb Nb Sb Sb Nb Sb Sb Nb Sb Sb Nb Sb Sb Nb Sb Sb Nb Sb Sb Nb Sb Sb Nb Sb Sb Nb Sb Sb Nb Sb Sb Nb Sb Sb Nb Sb Sb Nb Sb Sb Nb Sb Sb Nb Sb Sb Nb Sb Sb Nb Sb Sb Nb Sb Sb Nb Sb Sb Nb Sb Sb Nb Sb Sb Nb Sb Sb Nb Sb Sb Nb Sb Sb Nb Sb Sb Nb Sb Sb Nb Sb Sb Nb Sb Sb Nb Sb Sb Nb Sb Sb Nb", "substrate_atoms": 110, "positions_from_the_learned_potential_A": [[-7.71, 7.7, 7.41], [-5.79, 9.63, 7.05], [-5.79, 9.63, 9.83], [-7.72, 7.7, 9.97], [-7.71, 7.71, 12.62], [-5.78, 9.64, 12.62], [-5.69, 9.7, 15.32], [-7.66, 7.79, 15.29], [-7.62, 8.01, 17.97], [-5.63, 9.86, 18.02], [-7.71, 11.56, 7.41], [-5.79, 13.49, 7.05], [-5.79, 13.49, 9.83], [-7.72, 11.56, 9.97], [-7.71, 11.57, 12.62], [-5.78, 13.5, 12.62], [-5.82, 13.5, 15.3], [-7.71, 11.56, 15.37], [-7.73, 11.54, 18.6], [-5.9, 13.46, 17.97], [-7.71, 15.42, 7.41], [-5.79, 17.34, 7.05], [-5.79, 17.34, 9.83], [-7.72, 15.42, 9.97], [-7.71, 15.43, 12.62], [-5.78, 17.35, 12.62], [-5.71, 17.42, 15.28], [-7.68, 15.47, 15.33], [-7.6, 15.58, 18.12], [-5.59, 17.54, 17.94], [-3.86, 3.85, 7.41], [-1.93, 5.77, 7.05], [-1.93, 5.77, 9.83], [-3.86, 3.85, 9.97], [-3.86, 3.86, 12.62], [-1.93, 5.78, 12.62], [-1.92, 5.79, 15.49], [-3.85, 3.88, 15.37], [-3.7, 3.88, 18.11], [-1.94, 5.9, 18.35], [-3.86, 7.7, 7.41], [-1.93, 9.63, 7.05], [-1.93, 9.63, 9.83], [-3.86, 7.7, 9.97], [-3.86, 7.71, 12.62], [-1.93, 9.64, 12.62], [-1.98, 9.57, 15.32], [-3.89, 7.66, 15.36], [-4.13, 7.63, 18.1], [-1.99, 9.41, 18.01], [-3.86, 11.56, 7.41], [-1.93, 13.49, 7.05], [-1.93, 13.49, 9.83], [-3.86, 11.56, 9.97], [-3.86, 11.57, 12.62], [-1.93, 13.5, 12.62], [-1.88, 13.54, 15.44], [-3.81, 11.62, 15.33], [-3.65, 11.69, 18.05], [-1.78, 13.57, 18.23], [-3.86, 15.42, 7.41], [-5.79, 5.77, 7.05], [-5.79, 5.77, 9.83], [-3.86, 15.42, 9.97], [-3.86, 15.43, 12.62], [-5.78, 5.78, 12.62], [-5.83, 5.76, 15.41], [-3.88, 15.4, 15.41], [-4.05, 15.29, 18.37], [-5.98, 5.63, 18.18], [-7.71, 19.27, 7.41], [-9.64, 9.63, 7.05], [-9.64, 9.63, 9.83], [-7.72, 19.27, 9.97], [0.0, 0.0, 12.62], [-9.64, 9.64, 12.62], [-9.67, 9.66, 15.28], [3.85, 11.57, 15.39], [-7.7, 19.25, 18.29], [-9.69, 9.7, 17.93], [-0.0, 3.85, 7.41], [-9.64, 13.49, 7.05], [-9.64, 13.49, 9.83], [-0.0, 3.85, 9.97], [-0.0, 3.86, 12.62], [1.93, 5.78, 12.62], [-9.63, 13.5, 15.26], [-0.04, 3.85, 15.31], [0.01, 3.9, 18.0], [-9.57, 13.5, 17.85], [-0.0, 7.7, 7.41], [1.93, 9.63, 7.05], [1.93, 9.63, 9.83], [-0.0, 7.7, 9.97], [-0.0, 7.71, 12.62], [1.93, 9.64, 12.62], [1.92, 9.64, 15.31], [-0.0, 7.7, 15.36], [0.12, 7.64, 18.18], [1.95, 9.62, 17.95], [-0.0, 11.56, 7.41], [-1.93, 1.92, 7.05], [-1.93, 1.92, 9.83], [-0.0, 11.56, 9.97], [0.0, 11.57, 12.62], [-1.93, 1.93, 12.62], [-1.98, 1.89, 15.36], [-0.05, 11.54, 15.3], [-0.12, 11.34, 17.96], [-2.02, 1.77, 18.1], [2.56, 11.53, 33.27], [-0.68, 2.67, 32.48], [-0.41, 0.6, 30.51], [-9.65, 9.88, 29.95], [-0.95, 2.46, 28.32], [2.24, 11.33, 27.72], [-9.82, 9.76, 25.74], [-0.46, 0.55, 25.16], [-2.27, 1.57, 23.16], [0.07, 3.13, 22.63], [-0.58, 0.4, 21.06], [-9.9, 9.71, 20.51], [-3.44, 2.96, 33.27], [-2.82, 5.67, 32.48], [-2.55, 3.6, 30.51], [-0.22, 5.17, 29.95], [-3.09, 5.46, 28.32], [-3.76, 2.76, 27.72], [-0.39, 5.05, 25.74], [-2.6, 3.55, 25.16], [-4.39, 4.56, 23.2], [-2.06, 6.15, 22.67], [-2.81, 3.55, 21.01], [-0.51, 5.09, 20.53], [-0.44, 7.25, 33.27], [0.18, 9.95, 32.48], [0.45, 7.88, 30.51], [2.78, 9.46, 29.95], [-0.09, 9.74, 28.32], [-0.76, 7.04, 27.72], [2.61, 9.34, 25.74], [0.4, 7.83, 25.16], [-1.39, 8.85, 23.16], [0.94, 10.42, 22.61], [0.3, 7.74, 21.04], [2.56, 9.3, 20.48], [-5.58, 5.96, 33.27], [-4.96, 8.67, 32.48], [-4.69, 6.6, 30.51], [-2.36, 8.17, 29.95], [-5.23, 8.46, 28.32], [-5.9, 5.76, 27.72], [-2.53, 8.05, 25.74], [-4.75, 6.55, 25.16], [-6.53, 7.55, 23.18], [-4.17, 9.12, 22.63], [-4.84, 6.51, 21.05], [-2.47, 8.03, 20.43], [-2.59, 10.25, 33.27], [-1.96, 12.95, 32.48], [-1.69, 10.88, 30.51], [0.64, 12.46, 29.95], [-2.23, 12.74, 28.32], [-2.9, 10.04, 27.72], [0.47, 12.34, 25.74], [-1.75, 10.83, 25.16], [-3.51, 11.85, 23.18], [-1.23, 13.46, 22.6], [-1.92, 10.8, 20.92], [0.49, 12.42, 20.53], [-7.73, 8.96, 33.27], [-7.1, 11.67, 32.48], [-6.83, 9.59, 30.51], [-4.5, 11.17, 29.95], [-7.37, 11.46, 28.32], [-8.05, 8.76, 27.72], [-4.67, 11.05, 25.74], [-6.89, 9.55, 25.16], [-8.69, 10.5, 23.19], [-6.36, 12.07, 22.66], [-7.15, 9.29, 20.89], [-4.83, 10.87, 20.51], [-4.73, 13.25, 33.27], [-4.1, 15.95, 32.48], [-3.83, 13.88, 30.51], [-5.36, 3.89, 29.95], [-4.37, 15.74, 28.32], [-5.05, 13.04, 27.72], [-5.53, 3.77, 25.74], [-3.89, 13.83, 25.16], [-5.67, 14.81, 23.19], [-7.2, 4.84, 22.62], [-4.07, 13.65, 20.96], [-5.64, 3.81, 20.4], [-9.87, 11.96, 33.27], [-9.25, 14.67, 32.48], [-8.98, 12.59, 30.51], [-6.65, 14.17, 29.95], [2.05, 6.74, 28.32], [-10.19, 11.76, 27.72], [-6.82, 14.05, 25.74], [-9.03, 12.55, 25.16], [0.77, 5.83, 23.19], [-8.47, 15.09, 22.61], [-9.23, 12.39, 20.99], [-6.82, 13.87, 20.49], [-6.87, 16.25, 33.27], [-10.1, 7.38, 32.48], [-5.98, 16.88, 30.51], [-7.5, 6.88, 29.95], [-10.37, 7.17, 28.32], [-7.19, 16.04, 27.72], [-7.67, 6.76, 25.74], [-6.03, 16.83, 25.16], [-7.81, 17.8, 23.19], [-9.33, 7.76, 22.59], [-6.21, 16.61, 20.93], [-7.67, 6.47, 20.32]], "relaxed_positions_A": [[-7.71, 7.7, 7.41], [-5.79, 9.63, 7.05], [-5.79, 9.63, 9.83], [-7.72, 7.7, 9.97], [-7.71, 7.71, 12.62], [-5.78, 9.64, 12.62], [-5.71, 9.68, 15.37], [-7.64, 7.77, 15.29], [-7.62, 7.94, 17.96], [-5.64, 9.82, 18.07], [-7.71, 11.56, 7.41], [-5.79, 13.49, 7.05], [-5.79, 13.49, 9.83], [-7.72, 11.56, 9.97], [-7.71, 11.57, 12.62], [-5.78, 13.5, 12.62], [-5.8, 13.48, 15.34], [-7.7, 11.56, 15.35], [-7.71, 11.51, 18.77], [-5.87, 13.4, 18.0], [-7.71, 15.42, 7.41], [-5.79, 17.34, 7.05], [-5.79, 17.34, 9.83], [-7.72, 15.42, 9.97], [-7.71, 15.43, 12.62], [-5.78, 17.35, 12.62], [-5.69, 17.44, 15.31], [-7.67, 15.47, 15.32], [-7.62, 15.49, 18.09], [-5.67, 17.5, 17.95], [-3.86, 3.85, 7.41], [-1.93, 5.77, 7.05], [-1.93, 5.77, 9.83], [-3.86, 3.85, 9.97], [-3.86, 3.86, 12.62], [-1.93, 5.78, 12.62], [-1.93, 5.79, 15.55], [-3.84, 3.88, 15.38], [-3.7, 3.91, 18.15], [-1.9, 5.88, 18.34], [-3.86, 7.7, 7.41], [-1.93, 9.63, 7.05], [-1.93, 9.63, 9.83], [-3.86, 7.7, 9.97], [-3.86, 7.71, 12.62], [-1.93, 9.64, 12.62], [-1.97, 9.57, 15.35], [-3.88, 7.66, 15.36], [-4.11, 7.61, 18.11], [-1.94, 9.36, 18.04], [-3.86, 11.56, 7.41], [-1.93, 13.49, 7.05], [-1.93, 13.49, 9.83], [-3.86, 11.56, 9.97], [-3.86, 11.57, 12.62], [-1.93, 13.5, 12.62], [-1.86, 13.53, 15.49], [-3.8, 11.61, 15.33], [-3.61, 11.6, 18.05], [-1.83, 13.6, 18.25], [-3.86, 15.42, 7.41], [-5.79, 5.77, 7.05], [-5.79, 5.77, 9.83], [-3.86, 15.42, 9.97], [-3.86, 15.43, 12.62], [-5.78, 5.78, 12.62], [-5.83, 5.75, 15.48], [-3.87, 15.4, 15.41], [-4.14, 15.36, 18.59], [-5.99, 5.62, 18.2], [-7.71, 19.27, 7.41], [-9.64, 9.63, 7.05], [-9.64, 9.63, 9.83], [-7.72, 19.27, 9.97], [0.0, 0.0, 12.62], [-9.64, 9.64, 12.62], [-9.63, 9.64, 15.33], [3.86, 11.58, 15.39], [-7.68, 19.26, 18.34], [-9.65, 9.69, 17.94], [-0.0, 3.85, 7.41], [-9.64, 13.49, 7.05], [-9.64, 13.49, 9.83], [-0.0, 3.85, 9.97], [0.0, 3.86, 12.62], [1.93, 5.78, 12.62], [-9.61, 13.49, 15.26], [-0.04, 3.84, 15.33], [0.03, 3.91, 18.05], [-9.5, 13.45, 17.83], [-0.0, 7.7, 7.41], [1.93, 9.63, 7.05], [1.93, 9.63, 9.83], [-0.0, 7.7, 9.97], [0.0, 7.71, 12.62], [1.93, 9.64, 12.62], [1.93, 9.64, 15.36], [0.01, 7.69, 15.38], [0.18, 7.57, 18.27], [1.96, 9.61, 17.99], [-0.0, 11.56, 7.41], [-1.93, 1.92, 7.05], [-1.93, 1.92, 9.83], [-0.0, 11.56, 9.97], [0.0, 11.57, 12.62], [-1.93, 1.93, 12.62], [-2.01, 1.87, 15.38], [-0.04, 11.52, 15.31], [-0.12, 11.34, 17.97], [-2.03, 1.77, 18.12], [2.54, 11.56, 33.32], [-0.7, 2.7, 32.53], [-0.43, 0.63, 30.56], [-9.67, 9.91, 30.0], [-0.97, 2.49, 28.37], [2.22, 11.36, 27.77], [-9.84, 9.79, 25.79], [-0.48, 0.58, 25.22], [-2.29, 1.61, 23.22], [0.06, 3.16, 22.67], [-0.61, 0.44, 21.1], [-9.92, 9.75, 20.54], [-3.46, 2.99, 33.32], [-2.84, 5.7, 32.53], [-2.57, 3.63, 30.56], [-0.24, 5.2, 30.0], [-3.11, 5.49, 28.37], [-3.78, 2.79, 27.77], [-0.41, 5.08, 25.79], [-2.62, 3.58, 25.22], [-4.42, 4.59, 23.24], [-2.09, 6.19, 22.72], [-2.82, 3.56, 21.05], [-0.52, 5.11, 20.59], [-0.46, 7.28, 33.32], [0.16, 9.98, 32.53], [0.43, 7.91, 30.56], [2.76, 9.49, 30.0], [-0.11, 9.77, 28.37], [-0.78, 7.07, 27.77], [2.59, 9.37, 25.79], [0.38, 7.86, 25.22], [-1.42, 8.9, 23.21], [0.92, 10.47, 22.63], [0.26, 7.77, 21.1], [2.57, 9.32, 20.53], [-5.61, 5.99, 33.32], [-4.98, 8.7, 32.53], [-4.71, 6.63, 30.56], [-2.38, 8.2, 30.0], [-5.25, 8.49, 28.37], [-5.92, 5.79, 27.77], [-2.55, 8.08, 25.79], [-4.77, 6.58, 25.22], [-6.56, 7.57, 23.23], [-4.2, 9.15, 22.65], [-4.89, 6.52, 21.11], [-2.5, 8.06, 20.49], [-2.61, 10.28, 33.32], [-1.98, 12.98, 32.53], [-1.71, 10.91, 30.56], [0.62, 12.49, 30.0], [-2.25, 12.77, 28.37], [-2.92, 10.07, 27.77], [0.45, 12.37, 25.79], [-1.77, 10.86, 25.22], [-3.54, 11.86, 23.22], [-1.23, 13.46, 22.65], [-1.95, 10.82, 20.97], [0.48, 12.45, 20.55], [-7.75, 8.99, 33.32], [-7.12, 11.7, 32.53], [-6.85, 9.62, 30.56], [-4.53, 11.2, 30.0], [-7.39, 11.49, 28.37], [-8.07, 8.79, 27.77], [-4.7, 11.08, 25.79], [-6.91, 9.58, 25.22], [-8.72, 10.54, 23.23], [-6.37, 12.11, 22.71], [-7.18, 9.35, 20.96], [-4.87, 10.94, 20.57], [-4.75, 13.28, 33.32], [-4.12, 15.98, 32.53], [-3.85, 13.91, 30.56], [-5.38, 3.92, 30.0], [-4.39, 15.77, 28.37], [-5.07, 13.07, 27.77], [-5.55, 3.8, 25.79], [-3.91, 13.86, 25.22], [-5.7, 14.84, 23.25], [-7.21, 4.85, 22.7], [-4.1, 13.68, 21.05], [-5.65, 3.82, 20.47], [-9.89, 11.99, 33.32], [-9.27, 14.7, 32.53], [-9.0, 12.62, 30.56], [-6.67, 14.2, 30.0], [2.03, 6.77, 28.37], [-10.21, 11.79, 27.77], [-6.84, 14.08, 25.79], [-9.05, 12.58, 25.22], [0.74, 5.85, 23.24], [-8.48, 15.12, 22.66], [-9.26, 12.43, 21.05], [-6.84, 13.93, 20.56], [-6.89, 16.28, 33.32], [-10.12, 7.41, 32.53], [-6.0, 16.91, 30.56], [-7.52, 6.92, 30.0], [-10.39, 7.2, 28.37], [-7.21, 16.07, 27.77], [-7.69, 6.8, 25.79], [-6.05, 16.86, 25.22], [-7.83, 17.81, 23.23], [-9.35, 7.8, 22.62], [-6.21, 16.63, 21.0], [-7.67, 6.53, 20.44]], "largest_force_eV_per_A": 0.076}, "notes_on_the_results": {"warnings": ["NbSb₂ has few states at its Fermi level, which its faces, strain or doping can therefore move, and it's calculated without spin–orbit coupling."]}, "run_times": ["structure search with the learned potential PET-MAD and D3 (218 atoms): 210 s on 16 vCPUs (Intel Xeon).", "r²SCAN+rVV10 relaxation of a slab in our DFT code, 7 runs (108 to 218 atoms): 138 to 1,738 s each on 16 vCPUs (AMD EPYC, Intel Xeon).", "r²SCAN+rVV10 single point of a slab in our DFT code, 3 runs (218 atoms): 595 to 759 s each on 60 vCPUs (AMD EPYC, Intel Xeon).", "r²SCAN+rVV10 single point of a slab in our DFT code, 4 runs (108 to 110 atoms): 158 to 546 s each on 16 vCPUs (Intel Xeon)."]}